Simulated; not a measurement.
{"formula": "CoNiIrGa", "space_group": "F-43m", "property": "magnetocrystalline anisotropy and orbital moments", "method": {"name": "r²SCAN with spin–orbit coupling, by second variation with a local stand-in for r²SCAN's exchange–correlation kernel in the spins' response", "program": "dft", "known_error": "We haven't tested its orbital moments against measurements."}, "notes": ["Orbital moments are means over a site's atoms, within atomic spheres, in second variation, and positive where parallel to the atom's spin.", "The finest k-mesh has 729 points, with 41 empty bands and a smearing of 0.1 eV.", "The remaining notes are on the crystal's structure and ground state.", "r²SCAN puts the magnetic metals Cr, Fe and Co too low in energy beside many of their compounds, so one that has been made can seem unstable, most of all where that element is among its competing phases.", "r²SCAN can give a metal moments that are too large, or that the real one lacks, and can choose the wrong order."], "values": {"anisotropy_constant_MJ_per_m3": null, "spin_magnetisation_T": 0.6, "orbital_moments_μB": {"spins along a": {"Co": 0.025, "Ni": 0.05, "Ir": 0.022, "Ga": 0.003}}}, "structure": {"cell": {"a": 5.845}, "sites": [["Co", "4a", 0, 0, 0], ["Ni", "4c", 0.25, 0.25, 0.25], ["Ir", "4b", 0.5, 0.5, 0.5], ["Ga", "4d", 0.75, 0.75, 0.75]], "relaxed_in": "r²SCAN", "starting_structure": "a calculated one from the Open Quantum Materials Database"}, "ground_state": {"method": "r²SCAN", "program": "dft", "energy_above_hull_meV_per_atom": 70, "magnetic_order": "ferromagnetic"}, "notes_on_the_results": {"notes": ["Spin–orbit coupling is added to the collinear state by second variation. In r²SCAN the spin moments within atomic spheres are Co 1.71, Ni 0.87, Ir 0.25, Ga −0.05 μB.", "The crystal and its order are cubic, so to second order in the coupling no direction is favoured. The fourth-order constant that is left isn't calculated. In a metal it is usually some hundredths of a MJ/m³, but can be much more where an atom has a large orbital moment."]}, "run_times": {"this_property": ["r²SCAN single point with force-theorem magnetic anisotropy (4 atoms, 9×9×9 k-mesh, spin-polarised): 16 s on 4 vCPUs (AMD EPYC)."]}}